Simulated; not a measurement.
{"formula": "CaB3O3(OH)5·H2O", "space_group": "P-1", "property": "electric field gradients and quadrupole couplings", "method": {"name": "r²SCAN+rVV10", "program": "dft", "known_error": "In our tests on 74 crystals, 83 quadrupole couplings of various elements lay typically 10% from the measured ones, and within 25% four times in five, though small ones can be far off."}, "notes": ["The gradients are for atoms at rest. Vzz is the tensor's principal value of largest size. A coupling is the size of eQVzz/h, for the isotope's tabulated quadrupole moment Q (Stone, IAEA, INDC(NDS)-0833, 2021). A site's number counts its element's sites in the structure's order.", "Our tests had no ²H. Where water or a CH₃, NH₃ or NH₄ group turns, a measured coupling is an average, and can be far smaller.", "The remaining notes are on the crystal's structure and ground state.", "The gap in r²SCAN+rVV10 is typically 20 to 30% too narrow, by our tests."], "caution": "Some of these results are doubtful; see the notes after them.", "values": {"sites": {"Ca": {"Vzz_1e21_V_per_m2": -1.02, "asymmetry": 0.49, "isotope": "43Ca", "quadrupole_coupling_size_MHz": 1.01, "highest_NQR_line_MHz": 0.211}, "H1": {"Vzz_1e21_V_per_m2": 4.24, "asymmetry": 0.05, "isotope": "2H", "quadrupole_coupling_size_MHz": 0.293, "highest_NQR_line_MHz": 0.223}, "H2": {"Vzz_1e21_V_per_m2": 2.86, "asymmetry": 0.12, "isotope": "2H", "quadrupole_coupling_size_MHz": 0.197, "highest_NQR_line_MHz": 0.154}, "H3": {"Vzz_1e21_V_per_m2": 3.5, "asymmetry": 0.1, "isotope": "2H", "quadrupole_coupling_size_MHz": 0.242, "highest_NQR_line_MHz": 0.187}, "H4": {"Vzz_1e21_V_per_m2": 3.25, "asymmetry": 0.09, "isotope": "2H", "quadrupole_coupling_size_MHz": 0.224, "highest_NQR_line_MHz": 0.173}, "H5": {"Vzz_1e21_V_per_m2": 3.64, "asymmetry": 0.08, "isotope": "2H", "quadrupole_coupling_size_MHz": 0.252, "highest_NQR_line_MHz": 0.194}, "H6": {"Vzz_1e21_V_per_m2": 3.45, "asymmetry": 0.06, "isotope": "2H", "quadrupole_coupling_size_MHz": 0.238, "highest_NQR_line_MHz": 0.182}, "H7": {"Vzz_1e21_V_per_m2": 3.5, "asymmetry": 0.07, "isotope": "2H", "quadrupole_coupling_size_MHz": 0.242, "highest_NQR_line_MHz": 0.186}, "B1": {"Vzz_1e21_V_per_m2": -0.42, "asymmetry": 0.18, "Vzz_axis": "towards a neighbouring O", "isotope": "11B", "quadrupole_coupling_size_MHz": 0.411, "highest_NQR_line_MHz": 0.207}, "B2": {"Vzz_1e21_V_per_m2": -0.33, "asymmetry": 0.5, "Vzz_axis": "at 32° to its shortest bond (to O)", "isotope": "11B", "quadrupole_coupling_size_MHz": 0.325, "highest_NQR_line_MHz": 0.169}, "B3": {"Vzz_1e21_V_per_m2": 2.52, "asymmetry": 0.02, "Vzz_axis": "at 88° to its shortest bond (to O)", "isotope": "11B", "quadrupole_coupling_size_MHz": 2.48, "highest_NQR_line_MHz": 1.24}, "O1": {"Vzz_1e21_V_per_m2": 12.7, "asymmetry": 0.63, "isotope": "17O", "quadrupole_coupling_size_MHz": 7.88, "highest_NQR_line_MHz": 2.22}, "O2": {"Vzz_1e21_V_per_m2": 8.76, "asymmetry": 0.67, "isotope": "17O", "quadrupole_coupling_size_MHz": 5.42, "highest_NQR_line_MHz": 1.52}, "O3": {"Vzz_1e21_V_per_m2": 11.2, "asymmetry": 0.83, "isotope": "17O", "quadrupole_coupling_size_MHz": 6.93, "highest_NQR_line_MHz": 1.88}, "O4": {"Vzz_1e21_V_per_m2": 11.2, "asymmetry": 0.84, "isotope": "17O", "quadrupole_coupling_size_MHz": 6.93, "highest_NQR_line_MHz": 1.88}, "O5": {"Vzz_1e21_V_per_m2": -11.7, "asymmetry": 0.89, "isotope": "17O", "quadrupole_coupling_size_MHz": 7.25, "highest_NQR_line_MHz": 1.95}, "O6": {"Vzz_1e21_V_per_m2": 8.07, "asymmetry": 0.21, "isotope": "17O", "quadrupole_coupling_size_MHz": 4.99, "highest_NQR_line_MHz": 1.49}, "O7": {"Vzz_1e21_V_per_m2": 10.4, "asymmetry": 0.46, "isotope": "17O", "quadrupole_coupling_size_MHz": 6.44, "highest_NQR_line_MHz": 1.86}, "O8": {"Vzz_1e21_V_per_m2": 11.2, "asymmetry": 0.74, "isotope": "17O", "quadrupole_coupling_size_MHz": 6.91, "highest_NQR_line_MHz": 1.91}, "O9": {"Vzz_1e21_V_per_m2": 8.02, "asymmetry": 0.55, "isotope": "17O", "quadrupole_coupling_size_MHz": 4.97, "highest_NQR_line_MHz": 1.42}}}, "structure": {"cell": {"a": 6.416, "b": 6.546, "c": 8.17, "alpha": 86.74, "beta": 89.57, "gamma": 77.45}, "sites": [["Ca", "2i", 0.2446, 0.4907, 0.1237], ["H", "2i", 0.0538, 0.8734, 0.2854], ["H", "2i", 0.0603, 0.3345, 0.4013], ["H", "2i", 0.1516, 0.0404, 0.0849], ["H", "2i", 0.2242, 0.4552, 0.4748], ["H", "2i", 0.2699, 0.7593, 0.5604], ["H", "2i", 0.3344, 0.0795, 0.4001], ["H", "2i", 0.3574, 0.8214, 0.8442], ["B", "2i", 0.1684, 0.208, 0.8676], ["B", "2i", 0.3011, 0.5408, 0.7622], ["B", "2i", 0.4909, 0.1787, 0.6983], ["O", "2i", 0.0415, 0.8374, 0.1734], ["O", "2i", 0.1487, 0.437, 0.8453], ["O", "2i", 0.198, 0.6584, 0.6161], ["O", "2i", 0.2088, 0.1591, 0.0416], ["O", "2i", 0.2114, 0.3488, 0.3971], ["O", "2i", 0.3331, 0.0897, 0.7621], ["O", "2i", 0.3442, 0.929, 0.393], ["O", "2i", 0.3794, 0.6728, 0.8794], ["O", "2i", 0.4949, 0.3841, 0.7174]], "relaxed_in": "r²SCAN+rVV10", "starting_structure": "a measured one from the Crystallography Open Database"}, "ground_state": {"method": "r²SCAN+rVV10", "program": "dft", "energy_above_hull_meV_per_atom": 2, "magnetic_order": "none"}, "notes_on_the_results": {"notes": ["By Löwdin's projections, B1's p orbital along the axis of Vzz holds 0.59 electrons, and the two across it 0.58 each on average; B2's p orbital along the axis of Vzz holds 0.58 electrons, and the two across it 0.59 each on average; B3's p orbital along the axis of Vzz holds 0.53 electrons, and the two across it 0.61 each on average. These counts move charge from anions to cations, so they compare only between sites with like neighbours, and to about 0.03 electron. In our tests an imbalance of under 0.2 electron followed the gradient poorly.", "Where the asymmetry is near 1, Vzz's sign and axis say little."]}, "run_times": {"this_property": ["r²SCAN+rVV10 single point with electric field gradients (40 atoms, 140 k-points): 23 s on 16 vCPUs (AMD EPYC).", "r²SCAN+rVV10 single point (40 atoms, 140 k-points): 30 s on 16 vCPUs (AMD EPYC).", "Together these used 14 vCPU-minutes."]}}